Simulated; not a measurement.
{"material": "amorphous B₄₆H₂₇N₂₇ at 2.744 g/cm³", "nominal_atomic_percent": {"B": 46.0, "H": 27.0, "N": 27.0}, "how_its_cells_were_made": "Learned potentials (NEPs) cooled 6 melts of about 122 atoms (starting temperature 4000 K) at 8.8 to 140 K/ps, at the stated density. Of several coolings of each, the amorphous one of lowest energy was annealed by the learned potential PET-MAD. The amorphous ones were 6 from NEP89. VASP, in r²SCAN+rVV10 without spin, then relaxed each glass's atoms at 0 K. Springs hindered gas molecules from forming while it was hot. The density is an input. So fast a quench leaves far more dangling bonds than a real film has, and the composition may really crystallise or unmix.", "cell": "Number 6 of 6. One cell's values scatter about the glass's.", "atoms_in_the_cell": {"B": 56, "H": 33, "N": 33}, "structure": {"method": "A learned potential's quench, last relaxed in r²SCAN+rVV10 by our DFT code.", "cubic_cell_side_angstrom": 8.734, "positions_angstrom": {"B": [[1.64, 5.29, 7.51], [3.67, 8.34, 1.64], [3.84, 0.77, 4.23], [7.58, 0.8, 4.08], [6.83, 6.81, 6.35], [3.01, 4.95, 2.73], [4.4, 0.97, 7.81], [4.4, 5.43, 1.91], [7.72, 5.29, 4.74], [4.0, 2.36, 4.09], [8.28, 0.7, 6.51], [4.24, 3.72, 1.98], [3.04, 7.56, 0.37], [5.71, 0.46, 5.87], [4.72, 7.28, 5.63], [1.41, 3.25, 5.97], [2.89, 7.73, 2.99], [7.34, 2.31, 5.44], [2.28, 6.32, 6.33], [0.99, 1.45, 5.92], [4.92, 5.89, 4.67], [5.65, 4.51, 2.45], [6.39, 1.96, 2.35], [8.65, 0.72, 0.48], [5.53, 3.29, 3.56], [3.82, 6.35, 3.35], [0.09, 7.76, 2.59], [7.94, 4.67, 6.28], [8.03, 6.24, 8.35], [5.4, 3.17, 6.55], [3.17, 1.33, 1.32], [4.91, 4.05, 5.04], [0.76, 2.33, 4.5], [2.4, 8.28, 5.54], [2.88, 3.58, 3.99], [5.52, 6.08, 3.07], [7.3, 3.04, 3.09], [7.18, 7.37, 0.77], [7.48, 2.67, 7.87], [1.6, 1.54, 2.25], [3.47, 5.1, 4.46], [5.37, 8.35, 8.0], [2.62, 2.9, 8.01], [3.67, 7.95, 7.7], [7.35, 4.58, 1.19], [2.04, 8.69, 1.18], [4.66, 7.31, 0.46], [4.78, 2.87, 0.52], [1.34, 0.82, 3.82], [8.73, 7.64, 5.06], [4.17, 4.94, 8.06], [1.57, 6.36, 1.26], [6.22, 4.83, 4.08], [0.12, 3.24, 1.15], [3.12, 2.52, 2.57], [3.41, 1.81, 5.87]], "H": [[7.89, 7.48, 8.25], [7.38, 0.19, 1.94], [3.38, 3.84, 6.3], [2.65, 5.35, 5.38], [8.63, 4.67, 2.84], [0.4, 3.74, 7.65], [1.92, 2.91, 2.5], [1.15, 5.62, 3.01], [5.69, 0.98, 0.79], [8.51, 8.2, 6.49], [8.71, 5.37, 4.07], [0.98, 7.99, 8.21], [1.15, 3.72, 0.89], [5.46, 8.32, 3.98], [0.58, 4.99, 0.34], [2.54, 4.5, 0.58], [4.26, 5.53, 7.04], [6.22, 6.97, 2.75], [6.05, 8.65, 2.67], [6.92, 7.2, 4.25], [3.22, 0.36, 7.59], [0.91, 4.42, 4.3], [8.23, 1.79, 2.12], [8.33, 6.71, 2.83], [4.28, 0.71, 1.74], [1.53, 2.48, 8.21], [1.62, 0.7, 7.9], [6.02, 4.27, 8.11], [2.72, 6.41, 0.64], [5.74, 5.73, 0.44], [1.65, 6.8, 4.46], [6.17, 4.12, 1.42], [6.84, 0.81, 8.09]], "N": [[1.7, 5.26, 2.23], [3.39, 7.36, 6.33], [4.82, 1.6, 6.51], [7.06, 3.2, 6.52], [7.79, 3.55, 0.15], [7.08, 0.89, 5.55], [1.49, 7.61, 2.1], [8.05, 2.33, 4.18], [8.15, 3.97, 2.31], [0.65, 4.26, 6.8], [3.64, 1.97, 0.01], [0.32, 1.8, 1.47], [0.07, 8.62, 3.91], [7.48, 6.85, 5.02], [5.87, 7.84, 6.68], [4.89, 8.58, 4.75], [2.59, 0.02, 4.1], [1.33, 7.12, 5.39], [2.8, 3.03, 6.5], [1.17, 0.15, 8.65], [5.8, 1.95, 1.06], [2.73, 4.43, 8.32], [4.7, 5.83, 0.48], [7.32, 5.95, 0.88], [5.92, 8.0, 0.57], [7.38, 5.77, 7.12], [2.26, 0.84, 6.23], [7.8, 1.18, 7.95], [6.55, 0.71, 3.04], [5.14, 3.77, 7.98], [0.78, 5.91, 8.67], [8.08, 8.37, 1.4], [1.49, 3.59, 4.48]]}}, "density": {"method": "It's an input.", "g_per_cm3": 2.74}, "pressure": {"method": "The static pressure at that density, in r²SCAN+rVV10 by our DFT code.", "known_error": "It was within 1.5 GPa of VASP's in 19 films. It depends on the quench, and isn't a prediction of a deposited film's stress.", "caution": "Some of these results are doubtful; see the notes after them.", "gpa": 27.9, "notes_on_the_results": {"caution": ["At this density the quenched network is strongly compressed, so the values below aren't those of a film that is free of stress."]}}, "thermal_conductivity": {"method": "Calculated by the harmonic theory of Allen and Feldman, in r²SCAN+rVV10 without spin, by our plane-wave PAW DFT code. That relaxed the cell's atoms again at its volume, to 0.003 eV/Å, and found its force constants by perturbation theory, at 500 eV and the k-point (¼, ¼, ¼). They were interpolated to 4×4×4 wavevectors, with the long-ranged forces of the Born charges. A mode's diffusivity sums its couplings to the others by the heat flux, and we gave that sum's delta function a Gaussian's standard deviation of 2.5 meV, which is four spacings of the lower half of the modes. The modes have Bose–Einstein statistics, and the structure is frozen at every temperature. Anharmonicity, the long free paths of sound waves, any electrons' heat and a film's interfaces are left out.", "known_error": "It failed its check, and can read far too low. For 17 films of silicon nitride, silicon and carbon at room temperature, it gave a median 0.7 of the measured value, and 0.4 to 1.0 for eight in ten. It told them apart no better than one constant does. Hydrogenated silicon came out at a third of the measured value, and a bulk diamond-like carbon at under a tenth. Three carbon films read 0.8 to 1.5 at room temperature, and 0.4 to 0.9 at 100 K.", "cautions": ["Some of these results are doubtful; see the notes after them."], "at_300_k_w_per_m_k": 1.78, "along_x_y_and_z_at_300_k_w_per_m_k": [1.75, 1.82, 1.78], "by_temperature_w_per_m_k": {"100 K": 0.481, "150 K": 0.871, "200 K": 1.23, "250 K": 1.53, "300 K": 1.78, "400 K": 2.15, "500 K": 2.39, "600 K": 2.55}, "notes_on_the_results": {"cautions": ["In this cell, halving or doubling the Gaussian changes the value at 300 K by 15%.", "In this cell, halving or doubling the Gaussian changes the value at 100 K by 43%."]}}, "dielectric_response": {"method": "Perturbation theory in r²SCAN+rVV10 by our DFT code, on a shifted 2×2×2 mesh, with the ions' part from the harmonic modes at Γ. One soft mode can dominate that part in a cell.", "known_error": "These weren't checked against measurements, and defect levels in a quenched cell's gap can inflate them. In 16 cells the electronic constant was a median 7% above that of a method in VASP, and the static one 11%.", "electronic_dielectric_constant": 6.33, "static_dielectric_constant": 9.31, "mean_born_charges_e": {"B": 1.06, "H": 0.17, "N": -1.98}}, "run_times": ["r²SCAN+rVV10 relaxation, perturbation theory with a field and Allen–Feldman sums in our DFT code (122 atoms): 394 s on 16 vCPUs (AMD EPYC)."]}